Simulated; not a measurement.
{"formula": "Sr2GaSn", "space_group": "P2_1/m", "property": "Bader charges", "method": {"name": "r²SCAN, with Bader's analysis of the density", "program": "our DFT code", "known_error": "In our tests on over 100 crystals, our DFT code's and VASP's mean charges of an element differed by 0.01 e in the median, and by about 0.3 e at most, in perchlorates, where our DFT code's match a calculation with all the electrons."}, "notes": ["A Bader charge is not an oxidation state: in a salt it's usually smaller, and in an alloy it also counts how the atoms share the space.", "Our own script averages the atoms' charges, and gives any maximum of the density on a bond between two like atoms of a non-metal or metalloid to those atoms.", "Electrons between the atoms, as in an electride, count as an atom's unless the density has a maximum there.", "The values leave out spin–orbit coupling."], "structure": {"cell": {"a": 6.513, "b": 4.482, "c": 9.481, "beta": 107.49}, "sites": [["Sr", "2e", 0.2045, 0.25, 0.4264], ["Sr", "2e", 0.7146, 0.25, 0.9339], ["Ga", "2e", 0.143, 0.25, 0.7862], ["Sn", "2e", 0.6469, 0.25, 0.2836]], "relaxed_in": "r²SCAN", "starting_structure": "a calculated one from the Alexandria database"}, "values": {"mean_charges_e": {"Sr": 1.33, "Ga": -1.18, "Sn": -1.49}, "mean_basin_volumes_Å3": {"Sr": 22.9, "Ga": 39.0, "Sn": 47.2}}, "ground_state": {"method": "r²SCAN", "program": "our DFT code", "energy_above_hull_meV_per_atom": 38, "magnetic_order": "none"}, "notes_on_the_results": {"notes": ["The remaining notes are on the crystal's structure and ground state.", "Another structure of this formula, one built by analogy with a form of Sr₂GaSi, in space group Amm2, lies 6 meV per atom below the crystal."]}, "run_times": {"this_property": ["Our DFT code, r²SCAN single point with Bader charges (8 atoms, 336 k-points): 13 s on 16 vCPUs (AMD EPYC)."]}}